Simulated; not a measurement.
{"formula": "LaMg9Zn2", "space_group": "I4_1/amd", "property": "Bader charges", "method": {"name": "r²SCAN, with Bader's analysis of the density", "program": "our DFT code", "known_error": "In our tests on over 100 crystals, our DFT code's and VASP's mean charges of an element differed by 0.01 e in the median, and by about 0.3 e at most, in perchlorates, where our DFT code's match a calculation with all the electrons."}, "notes": ["A Bader charge is not an oxidation state: in a salt it's usually smaller, and in an alloy it also counts how the atoms share the space.", "Our own script averages the atoms' charges, and gives any maximum of the density on a bond between two like atoms of a non-metal or metalloid to those atoms.", "Electrons between the atoms, as in an electride, count as an atom's unless the density has a maximum there."], "caution": "Some of these results are doubtful; see the notes after them.", "structure": {"origin_choice": 2, "cell": {"a": 11.898, "c": 7.581}, "sites": [["La", "4a", 0, 0.75, 0.125], ["Mg", "4b", 0, 0.25, 0.375], ["Mg", "32i", 0.1224, 0.051, 0.1856], ["Zn", "8d", 0, 0, 0.5]], "relaxed_in": "r²SCAN", "starting_structure": "a calculated one from the Alexandria database"}, "values": {"mean_charges_e": {"La": 1.17, "Mg": null, "Zn": -4.07}, "mean_basin_volumes_Å3": {"La": 30.5, "Mg": 12.5, "Zn": 54.2}, "electrons_outside_the_atoms_per_formula_unit": null}, "ground_state": {"method": "r²SCAN", "program": "our DFT code", "energy_above_hull_meV_per_atom": 15, "magnetic_order": "none"}, "notes_on_the_results": {"notes": ["The density has maxima away from the nuclei, whose 1.69 electrons per formula unit belong to no atom.", "Some are so faint that a small change of the density could remove them. Mg has +0.96 e with them and about +0.77 without, so its charge is not settled.", "The basins leave out 6% of the cell, where the density is under 0.001 electrons per bohr³ or belongs to no atom."]}, "run_times": {"this_property": ["Our DFT code, r²SCAN single point with Bader charges (24 atoms, 180 k-points): 58 s on 16 vCPUs (Intel Xeon)."]}}